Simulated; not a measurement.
{"formula": "Ba4BiOTe", "space_group": "Cmcm", "property": "band gap", "method": {"name": "HSE06, without phonons or spin–orbit coupling", "program": "dft", "known_error": "In our tests HSE06 closed several narrow gaps, of up to 0.3 eV, and an optical one of 0.75 eV. A zero can also be false where the real crystal has a lower symmetry."}, "notes": ["The calculation keeps the crystal's symmetry, so it could miss a gap that needs orbitals or charges to order, or atoms to pair."], "structure": {"cell": {"a": 7.333, "b": 19.027, "c": 7.269}, "sites": [["Ba", "4c", 0, 0.0682, 0.25], ["Ba", "4c", 0, 0.4154, 0.25], ["Ba", "8d", 0.25, 0.25, 0], ["Bi", "4c", 0, 0.8875, 0.25], ["O", "4c", 0, 0.2795, 0.25], ["Te", "4c", 0, 0.6125, 0.25]], "relaxed_in": "r²SCAN+rVV10", "starting_structure": "a calculated one from the Alexandria database"}, "values": {"band_gap_eV": 0.0, "band_gap_with_spin_orbit_eV": null}, "ground_state": {"method": "r²SCAN+rVV10", "program": "dft", "energy_above_hull_meV_per_atom": 70, "band_gap_eV": 0.0, "band_gap_with_spin_orbit_eV": 0.0, "magnetic_order": "none"}, "notes_on_the_results": {"notes": ["HSE06 with spin–orbit coupling wasn't run, since so plain a metal would have no gap with it either."]}, "run_times": {"this_property": ["HSE06 single point with band energies (14 atoms, 36 k-points, bands at 6 k-points): 51 s on 32 vCPUs (Intel Xeon)."]}}